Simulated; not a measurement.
{"material": "Pt₇Cu on 6H-SiC(0001)", "family": "contacts to silicon carbide", "design": {"semiconductor": "6H-SiC", "face": "(0001)", "contact": "Pt7Cu"}, "name": "Pt₇Cu on 6H-SiC(0001)", "semiconductor": "6H-SiC", "semiconductor_face": "(0001)", "contact": "Pt7Cu", "contact_structure": "relaxed from COD 9017665", "contact_space_group": "Fm-3m", "spin": "none, so any magnetic order is left out", "terminating_element": null, "segregated_element": null, "method": "Periodic cells of alternating semiconductor and contact, each with two interfaces and its own orientation of the contact, which takes the strain. The learned potential PET-MAD chose each cell's endings and arrangement. Our DFT code then relaxed all but the semiconductor's middle in r²SCAN (PAW, 480 eV). A barrier joins r²SCAN's Fermi level to the bulk's HSE06 band edges through the electrostatic potential in that middle, with spin–orbit coupling in the valence edge. It is the named face's, and the interface energy is the mean of that face's and the opposite one's. The interface energy is against the bulk semiconductor and the strained contact, whose strain energy is the learned potential's, at the chemical potentials given, which are in the middle of any range that is left free, and against the pure element for any added atoms. That with no reservoir has each cell at the potentials that favour it least, of those that the two crystals allow. A relaxation has settled once its forces are under 0.12 eV/Å and the next step promises under 0.03 eV, or once they are under 0.35 eV/Å and two steps have gained under 0.03 eV.", "check_against_measurements": {"summary": "This method failed its comparison with measurements on such contacts. Against 8 published barriers of cleanly laid or reacted contacts on bare 6H-SiC, it was 0.39 eV off (root mean square), and 0.18 eV too high on average. Seven more, on oxygen-covered 3C-SiC, were 0.71 eV too low. Over all 15, the difference between two contacts was 0.51 eV off, which is worse than the 0.41 eV of predicting none, and had the right sign in only 12 of 23 pairs that differ by 0.2 eV or more. Most compounds, and interface energies, are unchecked. The calculated gaps are 0.11 to 0.14 eV under the measured ones in Hara's thesis (Kyoto University). So these values are this method's, and aren't known to be a real contact's.", "properties": {}}, "notes": ["on this polar face the barrier is rough, as the potential's slope in the semiconductor's middle is followed in a straight line to the face", "every interface is clean and at 0 K; the search lets the outer 3 to 4 Å of each crystal mix, which for a reactive metal can take up most or all of the contact, as that may be only 11 Å thick", "the search is short and can miss the lowest arrangement, and the barriers have no image lowering or band bending", "the k-mesh is shifted to leave out the zone's centre, so states at a band's very edge aren't sampled; a negative barrier means that the Fermi level lies in the band, and its size is rough", "VASP supplied the band edges' small steps from the k-mesh to the true extrema, and the spin–orbit shift", "the search could add or remove outer atoms, so the element that meets the contact needn't be the one that usually ends this face"], "caution": "Some of these results are doubtful; see the notes after them.", "electron_barrier_eV": 1.7, "hole_barrier_eV": 1.21, "hse06_band_gap_eV": 2.91, "interface_energy_J_per_m2": -0.75, "interface_energy_with_no_reservoir_J_per_m2": -0.18, "values_are": "means over the cells", "cells_without_a_result": 0, "barrier_standard_error_eV": 0.27, "barrier_standard_error_is": "from the 0.27 eV by which such a contact's cells usually scatter", "chemical_potentials_against_the_elements_eV": {"Si": -0.36, "C": -0.36, "Pt": -0.05, "Cu": -0.36}, "cells": [{"contact_face": "(111)", "contact_strains_percent": [-3.5, -3.5], "area_angstrom2": 24.6, "formula": "C27Cu2Pt20Si31", "electron_barrier_eV": 1.7, "hole_barrier_eV": 1.21, "interface_energy_J_per_m2": -0.75, "rough_electron_barrier_at_the_opposite_face_eV": 0.89, "k_mesh": [6, 6, 1], "largest_force_eV_per_angstrom": 0.043, "relaxation_settled": true, "thickest_mixed_layer_angstrom": 0.6, "contact_atoms": 22, "contact_atoms_over_3.6_angstrom_from_the_semiconductors": 13, "structure_from_the_learned_potential": {"lattice_angstrom": [[0.0, 5.329, 0.0], [-4.615, -2.664, 0.0], [-1.719, -2.49, 38.483]], "species": ["Cu", "Pt", "Pt", "Pt", "Pt", "Pt", "Pt", "Si", "Si", "Si", "C", "C", "C", "Si", "Si", "Si", "C", "C", "C", "Si", "Si", "Si", "C", "C", "C", "Si", "Si", "Si", "C", "C", "C", "Si", "Si", "Si", "C", "C", "C", "Si", "Si", "Si", "C", "C", "C", "Si", "Si", "Si", "C", "C", "C", "Si", "Si", "Si", "C", "C", "C", "Si", "Si", "Si", "C", "C", "C", "Si", "Si", "Si", "Pt", "Pt", "Pt", "Si", "Pt", "Pt", "Pt", "Pt", "Cu", "Pt", "Pt", "Pt", "Pt", "Pt", "Pt", "Pt"], "cartesian_positions_angstrom": [[-2.901, -0.148, -16.22], [-0.619, 1.189, -16.107], [-2.922, 2.534, -16.101], [-0.594, 3.854, -15.914], [-1.518, 2.329, -13.716], [-4.318, 2.81, -13.703], [-3.376, 0.174, -13.696], [-2.788, 3.714, -12.248], [-1.536, 0.558, -12.245], [-0.304, 3.721, -12.227], [-3.065, -1.77, -10.389], [-1.539, 0.874, -10.388], [-0.01, 3.557, -10.381], [0.0, 1.773, -9.779], [-3.076, 1.776, -9.778], [-1.54, -0.888, -9.711], [-4.617, -0.89, -7.889], [-3.078, 1.776, -7.888], [-1.541, -0.889, -7.848], [-1.54, 2.658, -7.234], [-3.083, 0.001, -7.234], [-4.613, -2.663, -7.233], [-3.081, 0.001, -5.346], [0.001, 0.001, -5.345], [-1.54, 2.661, -5.346], [-0.001, 1.776, -4.714], [-1.539, 4.44, -4.718], [-3.078, 1.776, -4.714], [0.0, 1.776, -2.831], [-1.538, 4.441, -2.831], [-3.077, 1.776, -2.831], [-1.538, 0.888, -2.204], [-3.077, -1.776, -2.204], [0.0, 3.553, -2.204], [-1.538, 0.888, -0.317], [-3.077, -1.776, -0.317], [0.0, 3.553, -0.317], [-3.077, 0.0, 0.314], [0.0, 0.0, 0.314], [-1.538, 2.664, 0.314], [-3.077, 0.0, 2.206], [0.0, 0.0, 2.206], [-1.538, 2.664, 2.206], [-1.538, 0.888, 2.831], [-3.077, -1.776, 2.831], [0.0, 3.553, 2.831], [-1.539, 0.885, 4.717], [-3.079, -1.775, 4.717], [0.001, 3.554, 4.717], [-0.005, 1.779, 5.35], [-1.539, 4.436, 5.351], [-3.073, 1.778, 5.35], [-3.069, 1.784, 7.234], [-1.538, 4.434, 7.234], [-0.008, 1.784, 7.233], [-4.615, 2.668, 7.855], [-3.076, 0.003, 7.856], [-1.538, 2.667, 7.908], [0.0, 5.333, 9.723], [-3.077, 0.003, 9.725], [-1.539, 2.668, 9.846], [-1.536, -0.839, 10.416], [-3.116, 1.758, 10.416], [-4.576, -0.907, 10.417], [-1.534, -0.383, 12.713], [-4.182, -1.134, 12.718], [-3.511, 1.534, 12.717], [-1.539, 2.67, 13.341], [-4.615, 2.675, 15.257], [-4.602, 0.021, 15.301], [-2.322, -1.316, 15.302], [-2.305, 1.327, 15.313], [-3.068, 0.022, 17.647], [-3.068, 2.69, 17.69], [-0.766, 1.35, 17.681], [-0.754, 4.015, 17.667], [-1.541, 2.702, 20.056], [-1.544, 0.044, 20.013], [-3.838, 1.372, 20.038], [-3.844, -1.286, 20.001]]}, "structure_relaxed_in_r2scan": {"lattice_angstrom": [[0.0, 5.329, 0.0], [-4.615, -2.664, 0.0], [-1.72, -2.513, 38.465]], "species": ["Cu", "Pt", "Pt", "Pt", "Pt", "Pt", "Pt", "Si", "Si", "Si", "C", "C", "C", "Si", "Si", "Si", "C", "C", "C", "Si", "Si", "Si", "C", "C", "C", "Si", "Si", "Si", "C", "C", "C", "Si", "Si", "Si", "C", "C", "C", "Si", "Si", "Si", "C", "C", "C", "Si", "Si", "Si", "C", "C", "C", "Si", "Si", "Si", "C", "C", "C", "Si", "Si", "Si", "C", "C", "C", "Si", "Si", "Si", "Pt", "Pt", "Pt", "Si", "Pt", "Pt", "Pt", "Pt", "Cu", "Pt", "Pt", "Pt", "Pt", "Pt", "Pt", "Pt"], "cartesian_positions_angstrom": [[-2.886, -0.164, -16.212], [-0.629, 1.183, -16.105], [-2.927, 2.535, -16.108], [-0.588, 3.849, -15.91], [-1.52, 2.326, -13.73], [-4.318, 2.815, -13.708], [-3.393, 0.183, -13.672], [-2.778, 3.717, -12.247], [-1.536, 0.548, -12.246], [-0.323, 3.733, -12.219], [-3.066, -1.77, -10.386], [-1.539, 0.878, -10.387], [-0.012, 3.559, -10.376], [-0.001, 1.775, -9.781], [-3.076, 1.778, -9.781], [-1.542, -0.886, -9.712], [-4.615, -0.89, -7.885], [-3.078, 1.777, -7.885], [-1.541, -0.889, -7.846], [-1.539, 2.658, -7.237], [-3.082, 0.003, -7.236], [-4.612, -2.663, -7.236], [-3.08, 0.001, -5.346], [0.003, 0.001, -5.346], [-1.538, 2.663, -5.346], [-0.001, 1.776, -4.715], [-1.539, 4.442, -4.718], [-3.076, 1.776, -4.715], [0.0, 1.776, -2.831], [-1.538, 4.441, -2.831], [-3.077, 1.776, -2.831], [-1.538, 0.888, -2.204], [-3.077, -1.776, -2.204], [0.0, 3.553, -2.204], [-1.538, 0.888, -0.317], [-3.077, -1.776, -0.317], [0.0, 3.553, -0.317], [-3.077, 0.0, 0.314], [0.0, 0.0, 0.314], [-1.538, 2.664, 0.314], [-3.077, 0.0, 2.206], [0.0, 0.0, 2.206], [-1.538, 2.664, 2.206], [-1.538, 0.888, 2.831], [-3.077, -1.776, 2.831], [0.0, 3.553, 2.831], [-1.539, 0.887, 4.715], [-3.079, -1.773, 4.715], [0.003, 3.556, 4.715], [-0.005, 1.781, 5.347], [-1.538, 4.437, 5.348], [-3.072, 1.781, 5.348], [-3.07, 1.783, 7.232], [-1.54, 4.435, 7.233], [-0.007, 1.782, 7.232], [-4.616, 2.667, 7.851], [-3.078, 0.004, 7.852], [-1.539, 2.667, 7.901], [-0.002, 5.336, 9.723], [-3.078, 0.006, 9.725], [-1.539, 2.668, 9.844], [-1.54, -0.843, 10.407], [-3.114, 1.762, 10.409], [-4.581, -0.903, 10.412], [-1.52, -0.382, 12.703], [-4.19, -1.127, 12.715], [-3.5, 1.535, 12.71], [-1.54, 2.682, 13.31], [-4.598, 2.694, 15.25], [-4.585, 0.042, 15.312], [-2.307, -1.298, 15.311], [-2.286, 1.344, 15.308], [-3.067, 0.019, 17.668], [-3.066, 2.678, 17.678], [-0.758, 1.353, 17.668], [-0.763, 4.02, 17.669], [-1.556, 2.664, 20.064], [-1.559, 0.011, 20.009], [-3.854, 1.333, 20.012], [-3.859, -1.324, 19.99]]}}], "notes_on_the_results": {"notes": ["a negative interface energy may mean that the two crystals gain by reacting, or may come from where a free chemical potential was put in its range. The barrier is that of the arrangements found, and another search could give a different one", "the search could add or remove atoms at the chemical potentials given, as if from a reservoir, and the interface energy includes what that gained; had the two crystals been their only source, with pure elements left over, the same cells would give −0.18 J/m², or less if those elements reacted in turn"]}, "run_times": ["structure search with the learned potential PET-MAD (80 atoms): 647 s on 16 vCPUs (AMD EPYC).", "r²SCAN relaxation in our DFT code (80 atoms): 136 s on 16 vCPUs (AMD EPYC).", "r²SCAN single point in our DFT code (80 atoms): 198 s on 16 vCPUs (AMD EPYC)."]}